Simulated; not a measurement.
{"film": "amorphous Ga–Zn oxide (Ga:Zn = 2:1)", "defect": "one added H", "series": "Added H atoms in amorphous Ga–Zn oxide (Ga:Zn = 2:1), from site to site", "method": "Plane-wave PAW DFT in our DFT code, at the one k-point (¼, ¼, ¼) and at the film's own fixed lattice. r²SCAN found the structures, with the middle of a smooth cutoff at 330 eV in the searches and then at 540 eV. HSE06, DD-PBE0 and HISS are single points at those structures, at 510 eV. DD-PBE0 has 1/ε∞ = 0.313 of exact exchange, by the film's calculated ε∞, and HISS is a double range-separated hybrid. An even number of electrons was relaxed without spin, and then tested for a lower magnetic state in r²SCAN, but in the hybrids only at saddles with a narrow gap. \"HSE06, relaxed\" is no single point, but has each structure converged again in HSE06. At each charge DFT relaxed starting structures about the site, and for a full shell that stayed there a learned potential proposed more. The lowest form at the site was taken, which needn't be the lowest in the cell. Where hops were searched, it then settled, step by step, into any lower minimum that it reaches with its electrons kept, either over less than 0.2 eV or, if that minimum is no hop away, by a way no higher than its lowest hop. Values are for the settled form unless they say otherwise. H was searched throughout one sphere, of radius 3.5 Å about an O, so its forms lie at different places. At +1 it's a hydroxyl. At −1 it was searched as H⁻ on metal, and separately as a hydroxyl beside two electrons that metals trap within 4.2 Å of the H, and a level takes the lower of those in each method unless it says otherwise. That second search mostly began by drawing two metals together as the O between them made way. It had no learned potential, hops or settling, so how fast its form arises is unknown, and charge 0 wasn't started from it. A hop moves an O or H by over 1.5 Å to another site, or changes what an H is bonded to. It keeps any trapped electrons at every minimum and saddle on its way, and in r²SCAN has a barrier back of at least 0.15 eV. Its barrier is r²SCAN's highest saddle over the start, with no zero-point energy or correction for images. Where it has several, those within 0.1 eV of that one were tested too, and some lower ones, as where its prefactor is large. Its rate adds the waiting time over any of them that lengthens the wait by a quarter or more in some method. An untested one may still be the slowest. A rate is along that one way, and counts no time in any minimum but the start. A hop's end may fall further. A single hop may be undone, so these aren't the activation energies of diffusion. Climbing-image nudged elastic bands (NEBs) ran towards the likeliest neighbouring minima. A saddle was sought at each hump, and any that converged was relaxed down both sides, until saddles, or NEBs with no hump, joined the two ends, or a few rounds had run. The lowest hops found are given, with each sort of end in turn. Rates are from harmonic transition-state theory with quantum modes and no thermal expansion, times Skodje and Truhlar's tunnelling factor for a parabolic barrier. A prefactor is one saddle's rate divided by exp(−barrier/kT), so it includes the zero-point energy, which the barrier leaves out. Every method's rate has r²SCAN's prefactor, in which any other mode within 15 cm⁻¹ of zero counts as 15. The modes are the whole cell's, at the lower cutoff. Structures and charges are r²SCAN's. In, Ga and Zn count as bonded to O within 2.65, 2.35 and 2.5 Å, and to H within 2.45, 2.2 and 2.25. A bond to O is broken or made if it passes that by 0.15 Å on both sides. Coordinates are in Å from the O, the vacant site, the H or the middle of two H.", "film's_making": "The film is modelled by 8 cubic, periodic and stoichiometric cells of 168 atoms, with no surface and no hydrogen of their own. A learned potential cooled each from a melt, at 10 K/ps from 1,900 to 700 K, at no pressure. r²SCAN relaxed the cells to zero pressure, though a cube keeps a shear stress of about 1 GPa, and aged them: it put a vacancy (neutral, and +2) or a proton at each O, or a hydride beside each metal atom, relaxed, undid that and relaxed again, and kept any form that was over 0.04 eV lower with no O–O or metal–metal bond. A wider search can still find lower ones. A sputtered or ALD film isn't made so, and its structure may differ.", "known_errors": "At 34 sites r²SCAN's search was repeated with twice the effort and another seed. Of their 50 lowest barriers, 37 stayed within 0.05 eV. The rest moved by a median of 24%, and three several-fold, mostly as the defect began in another form. At the full cutoff and with opposite finite differences, 12 hops' r²SCAN prefactors moved by 0.08 of a decade (root mean square; 20%), but the harmonic approximation itself wasn't tested. Converged again in cells eight times as large, in r²SCAN at the lower cutoff, 61 barriers moved by 0.10 eV (root mean square; 12% of their mean), and most where the defect rearranges the film widely. Nine more had saddles whose filled level lay over r²SCAN's conduction edge or within 0.3 eV of it, and at least four of those ionised. Even with their electrons kept at the defect, the nine fell by 25% on average (17% in HSE06 at those structures), and two by over 75%. At the same structures, 31 r²SCAN barriers differed in VASP by 0.05 eV (root mean square; 6%). Against the RPA at the same structures, 36 barriers of defects with H were on average 12% lower in r²SCAN, and 7 to 8% in HSE06 and DD-PBE0, while HISS's scattered by 12%. For 24 of bare vacancies, the root mean square difference was 5% in HSE06 and DD-PBE0, 10% in r²SCAN and 14% in HISS. ", "lab_check": "We found no measurement of single hops in a film, or of H⁻'s, so only H⁺'s long-range diffusion was tested. For H⁺ in crystalline In₂O₃, HSE06's diffusivity at 450 °C was 6 times the measured one, within our bar of 30 times, but its activation energy was 44% (0.21 eV) too high, which misses our bar of 25%. In amorphous InGaZnO₄, HSE06's diffusivity (a geometric mean of eight cells) was off from four measured ones by a factor of 12 (from the logarithms' root mean square), within the bar of 30, being about 12 times too low at 100 °C and 19 times too high at 400. Its activation energy was 54% (0.44 eV) over the slope through those four, which misses the bar of 25%, and the other methods' were 46 to 68% over. The search was widened after the first comparison, in which HSE06 had a factor of 14 and 61%. The four are from one study, by way of a later paper's figure, of films rich in H whose ratio we took to be 1:1:1, and don't lie on one line: deuterium's slope up to 200 °C is 0.89 eV, and H's from 300 °C is 1.29. In crystalline ZnO, where we set no bar as measured slopes disagree, HSE06's diffusivity at 300 °C was about 85 times two measured ones, which traps may lower. Models of films' anneals and transistors' drift that were built on like calculations have missed their tests against measurements.", "cell": {"atoms": "Ga48 Zn24 O96", "side_Å": 12.83, "film's_density_g/cm³": 5.08}, "site": "cell 1, site 101, an O that was chosen at random, apart from its cell's others", "charges": [{"charge": "+1", "start": {"hydrogen_is": "a hydroxyl", "hydrogen": [{"nearest_O_Å": 1.001, "next_O_Å": 1.59, "between_those_O_Å": 2.59, "nearest_O's_metals": "Ga at 1.86 Å (4 O), Zn at 1.93 Å (4 O)", "Bader_charge_e": 0.63}]}, "search": "17 relaxations at neighbouring places, 25 NEBs and 27 saddles", "hops": [{"hop": "the proton moves to another O", "saddles_on_the_way": 3, "H_moves_Å": [2.82], "film's_change": {"furthest_move": "Zn by 0.93 Å", "move_over_0.5_Å": "3 Zn and 1 O", "bonds_broken": "2 Zn–O", "bonds_made": "3 Zn–O"}, "saddle": {"its_unstable_mode_moves_most": "H", "hydrogen": [{"nearest_O_Å": 1.136, "next_O_Å": 1.38, "between_those_O_Å": 2.47, "nearest_O's_metals": "Ga at 1.93 Å (4 O), Ga at 1.97 Å (4 O), Zn at 2.20 Å (5 O)", "Bader_charge_e": 0.64}], "atoms_within_3.5_Å_of_the_moving_H_xyz": "H 0.00 0.00 0.00; O -0.34 -0.59 0.91; O -0.06 0.91 -1.03; Zn -2.03 0.73 0.40; Ga 0.34 -0.05 2.68; Ga -0.87 -2.44 0.99; Ga 1.00 2.42 -1.21; Zn -0.77 0.56 -2.81; O -1.56 2.52 0.71; O -3.06 -0.81 -0.22; O 2.05 -0.60 2.42; O 3.25 0.26 0.09", "imaginary_wavenumber_cm⁻¹": 624}, "end": {"hydrogen_is": "a hydroxyl", "hydrogen": [{"nearest_O_Å": 0.976, "next_O_Å": 2.32, "between_those_O_Å": 2.9, "nearest_O's_metals": "Ga at 1.95 Å (4 O), Ga at 2.03 Å (4 O), Zn at 2.33 Å (4 O)", "Bader_charge_e": 0.62}]}, "end_over_the_start_eV": {"r²SCAN": 0.5, "HSE06": 0.59, "DD-PBE0": 0.67, "HISS": 0.8, "HSE06, relaxed": 0.59}, "barrier_eV": {"r²SCAN": 0.71, "HSE06": 0.81, "DD-PBE0": 0.93, "HISS": 1.1, "HSE06, relaxed": 0.81}, "barrier's_range_across_methods": {"eV": 0.39, "percent_of_their_mean": 45}, "zero-point_change_eV": -0.21, "rates": {"100 °C": {"prefactor_THz": 2300.0, "log10_of_the_rate_per_second": {"r²SCAN": 5.8, "HSE06": 4.5, "DD-PBE0": 2.8, "HISS": 0.5, "HSE06, relaxed": 4.4}, "range_in_decades": 5.3, "H's_rate_over_D's": 2.8}, "250 °C": {"prefactor_THz": 590.0, "log10_of_the_rate_per_second": {"r²SCAN": 8.0, "HSE06": 7.0, "DD-PBE0": 5.8, "HISS": 4.2, "HSE06, relaxed": 7.0}, "range_in_decades": 3.8, "H's_rate_over_D's": 2.2}, "400 °C": {"prefactor_THz": 300.0, "log10_of_the_rate_per_second": {"r²SCAN": 9.2, "HSE06": 8.4, "DD-PBE0": 7.5, "HISS": 6.2, "HSE06, relaxed": 8.4}, "range_in_decades": 3.0, "H's_rate_over_D's": 1.9}}}, {"hop": "the proton moves to another O", "saddles_on_the_way": 2, "at_the_highest": "H turns on its O", "H_moves_Å": [2.8], "film's_change": {"furthest_move": "Zn by 1.03 Å", "move_over_0.5_Å": "1 Zn", "bonds_broken": "1 Zn–O", "bonds_made": "1 Zn–O"}, "saddle": {"its_unstable_mode_moves_most": "H", "hydrogen": [{"nearest_O_Å": 0.956, "next_O_Å": 2.33, "between_those_O_Å": 2.89, "nearest_O's_metals": "Ga at 1.86 Å (5 O), Zn at 1.96 Å (4 O)", "Bader_charge_e": 0.55}], "atoms_within_3.5_Å_of_the_moving_H_xyz": "H 0.00 0.00 0.00; O 0.14 0.86 0.41; Zn 0.57 -1.92 -0.80; O 1.43 -0.57 -1.74; Ga 0.71 0.89 2.17; Zn -1.08 2.17 -0.39; O -0.53 -0.90 2.48; O -1.14 1.33 -2.12; O 1.51 -2.66 0.67; O -1.11 -2.83 -0.78; Ga 2.79 0.67 -1.73; O 2.10 -0.18 2.75", "imaginary_wavenumber_cm⁻¹": 486}, "end": {"hydrogen_is": "a hydroxyl", "hydrogen": [{"nearest_O_Å": 1.036, "next_O_Å": 1.47, "between_those_O_Å": 2.42, "nearest_O's_metals": "Ga at 1.94 Å (4 O), Zn at 2.01 Å (4 O), Zn at 2.10 Å (4 O)", "Bader_charge_e": 0.62}]}, "end_over_the_start_eV": {"r²SCAN": 0.25, "HSE06": 0.27, "DD-PBE0": 0.31, "HISS": 0.35, "HSE06, relaxed": 0.27}, "barrier_eV": {"r²SCAN": 0.89, "HSE06": 0.95, "DD-PBE0": 0.98, "HISS": 1.02, "HSE06, relaxed": 0.95}, "barrier's_range_across_methods": {"eV": 0.14, "percent_of_their_mean": 14}, "zero-point_change_eV": -0.06, "rates": {"100 °C": {"prefactor_THz": 170.0, "log10_of_the_rate_per_second": {"r²SCAN": 2.3, "HSE06": 1.5, "DD-PBE0": 1.0, "HISS": 0.4, "HSE06, relaxed": 1.5}, "range_in_decades": 1.8, "H's_rate_over_D's": 1.4}, "250 °C": {"prefactor_THz": 150.0, "log10_of_the_rate_per_second": {"r²SCAN": 5.7, "HSE06": 5.1, "DD-PBE0": 4.8, "HISS": 4.3, "HSE06, relaxed": 5.1}, "range_in_decades": 1.3, "H's_rate_over_D's": 1.3}, "400 °C": {"prefactor_THz": 150.0, "log10_of_the_rate_per_second": {"r²SCAN": 7.6, "HSE06": 7.1, "DD-PBE0": 6.9, "HISS": 6.5, "HSE06, relaxed": 7.1}, "range_in_decades": 1.0, "H's_rate_over_D's": 1.3}}}, {"hop": "the proton moves to another O", "saddles_on_the_way": 2, "H_moves_Å": [3.78], "film's_change": {"furthest_move": "Zn by 0.81 Å", "move_over_0.5_Å": "1 Zn, 2 O and 1 Ga", "bonds_broken": "1 Ga–O and 1 Zn–O", "bonds_made": "2 Ga–O and 2 Zn–O"}, "saddle": {"its_unstable_mode_moves_most": "H", "hydrogen": [{"nearest_O_Å": 1.198, "next_O_Å": 1.28, "between_those_O_Å": 2.41, "nearest_O's_metals": "Ga at 1.92 Å (4 O), Ga at 1.94 Å (4 O), Zn at 2.27 Å (4 O)", "Bader_charge_e": 0.61}], "atoms_within_3.5_Å_of_the_moving_H_xyz": "H 0.00 0.00 0.00; O 0.29 -0.46 -1.07; O -0.44 0.93 0.76; Zn -1.53 0.88 -0.87; Ga 2.17 -0.05 -0.81; Ga 0.74 2.42 0.79; O 2.21 1.68 -0.07; Zn -1.77 0.45 2.24; O -2.75 -0.47 -0.98; Ga -0.02 -1.99 -2.19; O 2.60 -1.67 -0.06; O -0.65 -0.75 3.32", "imaginary_wavenumber_cm⁻¹": 1072}, "end": {"hydrogen_is": "a hydroxyl", "hydrogen": [{"nearest_O_Å": 0.97, "next_O_Å": 2.27, "between_those_O_Å": 2.72, "nearest_O's_metals": "Ga at 1.91 Å (4 O), Zn at 2.05 Å (4 O)", "Bader_charge_e": 0.59}]}, "end_over_the_start_eV": {"r²SCAN": 0.65, "HSE06": 0.69, "DD-PBE0": 0.72, "HISS": 0.75, "HSE06, relaxed": 0.68}, "barrier_eV": {"r²SCAN": 1.2, "HSE06": 1.27, "DD-PBE0": 1.35, "HISS": 1.47, "HSE06, relaxed": 1.27}, "barrier's_range_across_methods": {"eV": 0.28, "percent_of_their_mean": 21}, "zero-point_change_eV": -0.17, "rates": {"100 °C": {"prefactor_THz": 12000.0, "log10_of_the_rate_per_second": {"r²SCAN": -0.1, "HSE06": -1.1, "DD-PBE0": -2.2, "HISS": -3.8, "HSE06, relaxed": -1.1}, "range_in_decades": 3.7, "H's_rate_over_D's": 4.9}, "250 °C": {"prefactor_THz": 2600.0, "log10_of_the_rate_per_second": {"r²SCAN": 3.9, "HSE06": 3.2, "DD-PBE0": 2.4, "HISS": 1.2, "HSE06, relaxed": 3.2}, "range_in_decades": 2.7, "H's_rate_over_D's": 2.9}, "400 °C": {"prefactor_THz": 1300.0, "log10_of_the_rate_per_second": {"r²SCAN": 6.1, "HSE06": 5.6, "DD-PBE0": 5.0, "HISS": 4.1, "HSE06, relaxed": 5.6}, "range_in_decades": 2.1, "H's_rate_over_D's": 2.2}}, "notes": ["Its prefactor is unusually large, as the modes are much softer at the saddle. The harmonic rate may be too high, or another of its saddles may limit it."]}]}, {"charge": "−1", "start": {"hydrogen_is": "H on metal", "hydrogen": [{"nearest_O_Å": 2.384, "its_metals": "Ga at 1.56 Å (3 O), Ga at 2.13 Å (4 O)", "Bader_charge_e": -0.43}]}, "search": "40 relaxations at neighbouring places, 29 NEBs and 34 saddles", "ionising": "It can give electrons to the conduction band, as it becomes a hydroxyl. In r²SCAN the lowest such way found has its top 1.58 eV over the start. That is only an upper bound, and has no rate, since the band lies well over its true edge at this k-point.", "hops": [{"hop": "H moves among the metals", "saddles_on_the_way": 3, "H_moves_Å": [2.61], "film's_change": {"furthest_move": "Ga by 1.20 Å", "move_over_0.5_Å": "1 Ga, 5 O and 1 Zn", "bonds_broken": "2 Ga–O and 2 Zn–O", "bonds_made": "3 Ga–O and 4 Zn–O"}, "saddle": {"its_unstable_mode_moves_most": "H", "hydrogen": [{"nearest_O_Å": 2.321, "its_metals": "Ga at 1.69 Å (4 O), Ga at 2.16 Å (4 O)", "Bader_charge_e": -0.45}], "atoms_within_3.5_Å_of_the_moving_H_xyz": "H 0.00 0.00 0.00; Ga -0.24 1.66 -0.23; Ga 0.97 -0.59 -1.84; O 1.35 1.27 -1.40; O -2.11 1.11 -0.31; O 2.17 -0.41 1.16; O -0.70 -1.06 -2.51; Zn -2.18 -0.02 -1.87; O 1.56 -2.24 -1.14; Zn 2.80 1.16 0.14; O 0.34 2.80 1.12; O -1.73 -1.26 2.19; Zn -2.87 -0.01 1.13; Ga 2.45 -2.08 0.48", "imaginary_wavenumber_cm⁻¹": 179}, "end": {"hydrogen_is": "H on metal", "hydrogen": [{"nearest_O_Å": 2.347, "its_metals": "Ga at 1.52 Å (3 O)", "Bader_charge_e": -0.38}]}, "end_over_the_start_eV": {"r²SCAN": 0.0, "HSE06": -0.04, "DD-PBE0": -0.01, "HISS": 0.1, "HSE06, relaxed": -0.04}, "barrier_eV": {"r²SCAN": 0.62, "HSE06": 0.62, "DD-PBE0": 0.68, "HISS": 0.89, "HSE06, relaxed": 0.62}, "barrier's_range_across_methods": {"eV": 0.27, "percent_of_their_mean": 39}, "zero-point_change_eV": -0.07, "rates": {"100 °C": {"prefactor_THz": 3.7, "log10_of_the_rate_per_second": {"r²SCAN": 4.2, "HSE06": 4.2, "DD-PBE0": 3.4, "HISS": 0.6, "HSE06, relaxed": 4.2}, "range_in_decades": 3.6, "H's_rate_over_D's": 1.4}, "250 °C": {"prefactor_THz": 2.3, "log10_of_the_rate_per_second": {"r²SCAN": 6.4, "HSE06": 6.4, "DD-PBE0": 5.8, "HISS": 3.8, "HSE06, relaxed": 6.4}, "range_in_decades": 2.6, "H's_rate_over_D's": 1.3}, "400 °C": {"prefactor_THz": 1.8, "log10_of_the_rate_per_second": {"r²SCAN": 7.6, "HSE06": 7.6, "DD-PBE0": 7.2, "HISS": 5.6, "HSE06, relaxed": 7.6}, "range_in_decades": 2.0, "H's_rate_over_D's": 1.2}}}, {"hop": "from H on metal to a hydroxyl", "saddles_on_the_way": 1, "H_moves_Å": [2.46], "film's_change": {"furthest_move": "Zn by 0.68 Å", "move_over_0.5_Å": "1 Zn and 1 Ga", "bonds_made": "1 Zn–O"}, "saddle": {"its_unstable_mode_moves_most": "H", "hydrogen": [{"nearest_O_Å": 1.319, "next_O_Å": 2.44, "between_those_O_Å": 3.25, "nearest_O's_metals": "Ga at 1.81 Å (4 O), Zn at 1.88 Å (4 O)", "its_metals": "Ga at 1.71 Å (3 O)", "Bader_charge_e": 0.11}], "atoms_within_3.5_Å_of_the_moving_H_xyz": "H 0.00 0.00 0.00; O -0.57 0.35 -1.14; Ga 0.40 -0.67 1.52; Ga 0.76 1.56 -1.39; O -0.93 -1.97 1.11; Zn -2.42 -0.74 0.79; O -2.29 1.15 0.99; O 1.24 2.54 0.05; Zn -1.29 -0.57 -2.61; O 2.16 0.57 -2.19; O -0.10 0.50 3.09; O 3.10 -0.98 0.15; Ga -1.43 1.66 2.49; O 1.70 -1.76 2.32", "imaginary_wavenumber_cm⁻¹": 1096}, "end": {"hydrogen_is": "a hydroxyl", "hydrogen": [{"nearest_O_Å": 0.977, "next_O_Å": 1.89, "between_those_O_Å": 2.73, "nearest_O's_metals": "Zn at 1.92 Å (4 O), Ga at 1.94 Å (4 O)", "Bader_charge_e": 0.59}], "trapped_electrons": {"of_the_highest_filled_level": "Ga with 3 O has 27% (and gains 0.80 e), Ga with 4 O has 14% (and gains 0.32 e)", "closest_of_those_metals": "Ga–Ga at 2.62 Å, against 4.89 in the perfect film"}}, "end_over_the_start_eV": {"r²SCAN": 0.65, "HSE06": 0.62, "DD-PBE0": 0.69, "HISS": 0.81, "HSE06, relaxed": 0.57}, "barrier_eV": {"r²SCAN": 1.27, "HSE06": 1.33, "DD-PBE0": 1.41, "HISS": 1.54, "HSE06, relaxed": 1.33}, "barrier's_range_across_methods": {"eV": 0.28, "percent_of_their_mean": 20}, "zero-point_change_eV": -0.07, "rates": {"100 °C": {"prefactor_THz": 52.0, "log10_of_the_rate_per_second": {"HSE06": -4.3, "DD-PBE0": -5.3, "HISS": -7.1, "HSE06, relaxed": -4.2}, "range_in_decades": 2.9, "H's_rate_over_D's": 3.3}, "250 °C": {"prefactor_THz": 21.0, "log10_of_the_rate_per_second": {"HSE06": 0.5, "DD-PBE0": -0.2, "HISS": -1.5, "HSE06, relaxed": 0.5}, "range_in_decades": 2.1, "H's_rate_over_D's": 2.2}, "400 °C": {"prefactor_THz": 14.0, "log10_of_the_rate_per_second": {"HSE06": 3.2, "DD-PBE0": 2.6, "HISS": 1.6, "HSE06, relaxed": 3.2}, "range_in_decades": 1.6, "H's_rate_over_D's": 1.8}}, "notes": ["At the saddle, in r²SCAN, the highest filled level lies over the conduction edge or within 0.3 eV of it, so in a larger cell the band may take its electrons."]}]}], "note_on_the_runs": "A run of rough relaxations has up to four, with the time of all and the steps of the longest.", "run_times": ["rough r²SCAN relaxations of a search, in our DFT code, 16 runs (169 atoms): 97 to 2,457 s each on 4 vCPUs (AMD EPYC, Intel Xeon).", "rough r²SCAN bands, with their saddles and descents, in our DFT code, 53 runs (169 atoms): 256 to 6,691 s each on 4 vCPUs (AMD EPYC, Intel Xeon).", "r²SCAN saddle search and single point, in our DFT code, 6 runs (169 atoms): 225 to 543 s each on 8 vCPUs (AMD EPYC, Intel Xeon).", "single points in HSE06, DD-PBE0, HISS, with the search for lower states, in our DFT code, 10 runs (169 atoms): 37 to 94 s each on one H100.", "HSE06 saddle search and single point, in our DFT code, 5 runs (169 atoms): 25 to 27 s each on one H100.", "r²SCAN relaxation and single point, in our DFT code, 5 runs (169 atoms): 228 to 641 s each on 8 vCPUs (Intel Xeon).", "HSE06 relaxation and single point, in our DFT code, 5 runs (169 atoms): 21 to 25 s each on one H100.", "the whole cell's rough r²SCAN force constants, by finite differences, in our DFT code, 8 runs (169 atoms): 158 to 219 s each on one H100.", "rough r²SCAN bands, with their saddles and descents, in our DFT code (169 atoms): 692 s on 8 vCPUs (AMD EPYC).", "single points in r²SCAN, HSE06, DD-PBE0, HISS, with the search for lower states, in our DFT code, 2 runs (169 atoms): 45 to 58 s each on one H100."]}